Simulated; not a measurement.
{"material": "ScNi₂ on GaN(0001)", "family": "contacts to nitride semiconductors", "design": {"semiconductor": "GaN", "face": "(0001)", "contact": "ScNi2"}, "name": "ScNi₂ on GaN(0001)", "semiconductor": "GaN", "semiconductor_face": "(0001)", "contact": "ScNi2", "contact_structure": "relaxed from COD 1522484", "contact_space_group": "Fd-3m", "spin": "none, so any magnetic order is left out", "terminating_element": null, "segregated_element": null, "method": "Periodic cells of alternating semiconductor and contact, each with two interfaces and its own orientation of the contact, which takes the strain. The learned potential PET-MAD chose each cell's endings and arrangement. Our DFT code then relaxed all but the semiconductor's middle in r²SCAN (PAW, 480 eV). A barrier joins r²SCAN's Fermi level to the bulk's HSE06 band edges through the electrostatic potential in that middle, with spin–orbit coupling in the valence edge. It is the named face's, and the interface energy is the mean of that face's and the opposite one's. The interface energy is against the bulk semiconductor and the strained contact, whose strain energy is the learned potential's, at the chemical potentials given, which are in the middle of any range that is left free, and against the pure element for any added atoms. That with no reservoir has each cell at the potentials that favour it least, of those that the two crystals allow. A relaxation has settled once its forces are under 0.12 eV/Å and the next step promises under 0.03 eV, or once they are under 0.35 eV/Å and two steps have gained under 0.03 eV.", "check_against_measurements": {"summary": "This method failed its comparison with measurements on such contacts. Against published electron barriers of 13 contacts on GaN and AlN, it was 1.16 eV off (root mean square), though studies of n-type and p-type layers differ by more than that among themselves. Within one study, the difference between two contacts was 1.00 eV off, which is worse than the 0.42 eV of predicting none. AlGaN₂, BN, most compounds and interface energies are unchecked. That comparison came before the search was made to favour stoichiometric faces, and a rerun of most of its cases was still worse than predicting none. The calculated gaps of GaN and AlN are 3.15 and 5.61 eV, against a measured 3.43 (Liu et al., MRS Proceedings) and 6.02 (Physical Review B 82, 075208, 2010). So these values are this method's, and aren't known to be a real contact's.", "properties": {}}, "notes": ["with one cell, the barrier is that of the arrangement found, and another search could give a different one", "on this polar face the barrier is rough, as the potential's slope in the semiconductor's middle is followed in a straight line to the face", "every interface is clean and at 0 K; the search lets the outer 3 to 4 Å of each crystal mix, which for a reactive metal can take up most or all of the contact, as that may be only 11 Å thick", "the search is short and can miss the lowest arrangement, and the barriers have no image lowering or band bending", "the k-mesh is shifted to leave out the zone's centre, so states at a band's very edge aren't sampled; a negative barrier means that the Fermi level lies in the band, and its size is rough", "VASP supplied the band edges' small steps from the k-mesh to the true extrema, and the spin–orbit shift", "in choosing the cells, any more or less N than a stoichiometric face has was priced at whichever end of the semiconductor's range of chemical potentials favours it least", "the search could add or remove outer atoms, so the element that meets the contact needn't be the one that usually ends this face"], "caution": "Some of these results are doubtful; see the notes after them.", "electron_barrier_eV": -0.35, "hole_barrier_eV": 3.5, "hse06_band_gap_eV": 3.15, "interface_energy_J_per_m2": 0.25, "interface_energy_with_no_reservoir_J_per_m2": 1.39, "values_are": "means over the cells", "cells_without_a_result": 0, "barrier_standard_error_eV": 0.27, "barrier_standard_error_is": "from the 0.27 eV by which such a contact's cells usually scatter", "chemical_potentials_against_the_elements_eV": {"Ga": -0.65, "N": -0.65, "Sc": -0.75, "Ni": -0.38}, "cells": [{"contact_face": "(111)", "contact_strains_percent": [0.6, 0.6], "area_angstrom2": 61.6, "formula": "Ga55N61Ni39Sc26", "electron_barrier_eV": -0.35, "hole_barrier_eV": 3.5, "interface_energy_J_per_m2": 0.25, "rough_electron_barrier_at_the_opposite_face_eV": 0.43, "depth_of_the_deepest_atom_whose_bonding_differs_from_the_bulks_angstrom": 5.2, "k_mesh": [4, 4, 1], "largest_force_eV_per_angstrom": 0.074, "relaxation_settled": true, "thickest_mixed_layer_angstrom": 1.0, "contact_atoms": 65, "contact_atoms_over_3.6_angstrom_from_the_semiconductors": 43, "structure_from_the_learned_potential": {"lattice_angstrom": [[-1.594, 8.284, 0.0], [-6.377, -5.523, 0.0], [-4.053, 1.122, 36.168]], "species": ["Ni", "Ni", "Ni", "Ni", "Ni", "Ni", "Ni", "Ni", "Ni", "Sc", "Sc", "Ni", "Ni", "Sc", "Sc", "Sc", "Ni", "N", "N", "N", "N", "N", "N", "Ga", "Ga", "Ga", "Ga", "Sc", "Ga", "Ga", "N", "N", "N", "N", "N", "N", "N", "Ga", "Ga", "Ga", "Ga", "Ga", "Ga", "Ga", "N", "N", "N", "N", "N", "N", "N", "Ga", "Ga", "Ga", "Ga", "Ga", "Ga", "Ga", "N", "N", "N", "N", "N", "N", "N", "Ga", "Ga", "Ga", "Ga", "Ga", "Ga", "Ga", "N", "N", "N", "N", "N", "N", "N", "Ga", "Ga", "Ga", "Ga", "Ga", "Ga", "Ga", "N", "N", "N", "N", "N", "N", "N", "Ga", "Ga", "Ga", "Ga", "Ga", "Ga", "Ga", "N", "N", "N", "N", "N", "N", "N", "Ga", "Ga", "Ga", "Ga", "Ga", "Ga", "Ga", "Ga", "Ga", "Ga", "Ga", "Ga", "N", "N", "N", "N", "N", "N", "N", "Ga", "Ga", "Sc", "Sc", "Sc", "N", "N", "N", "N", "N", "N", "Sc", "Sc", "Sc", "Sc", "Ni", "Ni", "Ni", "Sc", "Ni", "Ni", "Ni", "Ni", "Ni", "Ni", "Ni", "Ni", "Ni", "Sc", "Sc", "Sc", "Ni", "Ni", "Ni", "Sc", "Sc", "Sc", "Ni", "Ni", "Ni", "Ni", "Ni", "Ni", "Ni", "Ni", "Ni", "Sc", "Sc", "Sc", "Ni", "Ni", "Ni", "Sc", "Sc", "Sc"], "cartesian_positions_angstrom": [[-1.892, 2.945, -14.487], [-3.604, 4.957, -14.452], [-5.263, 0.126, -14.45], [-5.95, 4.474, -14.453], [-3.57, -1.548, -14.471], [-2.671, 0.668, -14.419], [-0.325, 1.107, -14.374], [-6.763, 1.968, -14.292], [-1.226, 5.256, -14.175], [-5.956, -2.091, -12.796], [-2.7, 7.101, -12.728], [-3.366, -2.71, -12.458], [-1.559, 1.701, -12.448], [-4.152, 0.848, -12.345], [-2.938, 3.869, -12.312], [-6.431, 3.333, -12.26], [-6.572, 0.201, -11.964], [-3.199, 5.633, -10.957], [-4.872, -2.824, -10.953], [-4.69, 2.697, -10.96], [-0.022, -0.012, -10.811], [-1.645, 2.804, -10.746], [-3.167, 0.014, -10.675], [-4.85, -0.922, -10.18], [-1.422, 4.727, -10.138], [-6.399, 1.652, -10.082], [-6.447, -3.689, -10.08], [-4.779, 4.608, -10.013], [-1.604, -0.893, -9.996], [-3.162, 1.845, -9.958], [-4.797, -0.938, -8.193], [-1.587, 4.618, -8.179], [-6.376, -3.68, -8.149], [-6.355, 1.838, -8.15], [-1.584, -0.928, -8.092], [-3.197, 1.852, -8.065], [-4.779, 4.606, -7.976], [-3.207, -0.016, -7.465], [-7.956, 2.767, -7.466], [-1.584, 2.78, -7.465], [-6.366, -0.008, -7.468], [-4.798, -2.75, -7.436], [-3.165, 5.52, -7.419], [-4.79, 2.76, -7.401], [-4.795, -2.75, -5.508], [-6.374, -0.001, -5.536], [-3.191, -0.008, -5.528], [-4.788, 2.75, -5.484], [0.008, 0.005, -5.53], [-1.592, 2.767, -5.53], [-3.17, 5.525, -5.496], [-6.379, -3.679, -4.858], [-1.584, 4.601, -4.853], [-4.783, -0.915, -4.854], [-6.382, 1.835, -4.854], [-1.588, -0.915, -4.861], [-3.183, 1.836, -4.861], [-4.783, 4.607, -4.864], [-6.377, -3.682, -2.917], [-1.594, 4.602, -2.917], [-4.783, -0.92, -2.917], [-6.377, 1.841, -2.917], [-1.594, -0.92, -2.917], [-3.188, 1.841, -2.917], [-4.783, 4.602, -2.917], [-4.783, -2.761, -2.277], [-6.377, 0.0, -2.277], [-3.188, 0.0, -2.277], [-4.783, 2.761, -2.277], [0.0, 0.0, -2.277], [-1.594, 2.761, -2.277], [-3.188, 5.522, -2.277], [-4.783, -2.761, -0.32], [-6.377, 0.0, -0.32], [-3.188, 0.0, -0.32], [-4.783, 2.761, -0.32], [0.0, 0.0, -0.32], [-1.594, 2.761, -0.32], [-3.188, 5.522, -0.32], [-6.377, -3.682, 0.32], [-1.594, 4.602, 0.32], [-4.783, -0.92, 0.32], [-6.377, 1.841, 0.32], [-1.594, -0.92, 0.32], [-3.188, 1.841, 0.32], [-4.783, 4.602, 0.32], [-6.377, -3.682, 2.277], [-1.594, 4.602, 2.277], [-4.783, -0.92, 2.277], [-6.377, 1.841, 2.277], [-1.594, -0.92, 2.277], [-3.188, 1.841, 2.277], [-4.783, 4.602, 2.277], [-4.783, -2.761, 2.917], [-6.377, 0.0, 2.917], [-3.188, 0.0, 2.917], [-4.783, 2.761, 2.917], [0.0, 0.0, 2.917], [-1.594, 2.761, 2.917], [-3.188, 5.522, 2.917], [-4.794, -2.775, 4.874], [-6.345, -0.005, 4.947], [-3.19, -0.015, 4.897], [-4.782, 2.794, 4.909], [0.013, -0.045, 4.874], [-1.622, 2.766, 4.851], [-3.21, 5.542, 4.932], [-6.385, -3.694, 5.488], [-1.607, 4.61, 5.45], [-4.746, -0.976, 5.543], [-6.338, 1.85, 5.502], [-1.598, -0.897, 5.533], [-3.213, 1.827, 5.462], [-4.817, 4.634, 5.564], [-6.263, -5.055, 7.615], [-4.449, 2.979, 8.188], [-3.136, 5.602, 8.09], [-1.304, 2.536, 7.576], [-6.306, -0.053, 7.936], [-3.117, 1.843, 7.447], [-4.801, 4.739, 7.565], [-6.275, 1.968, 7.616], [-1.561, 4.526, 7.465], [-1.515, -0.769, 7.608], [-4.707, -0.999, 7.531], [-6.57, -3.636, 9.067], [-3.271, 0.093, 8.274], [-4.706, -2.68, 8.651], [-1.217, -0.542, 9.925], [-6.104, 1.822, 9.849], [-1.461, 4.132, 9.941], [-3.103, 0.19, 10.33], [-4.448, -2.642, 10.556], [-4.381, 2.948, 10.198], [-6.218, -0.179, 9.885], [-2.837, 5.673, 10.025], [-7.523, 2.475, 11.124], [-4.877, -0.823, 11.338], [-4.312, 4.868, 11.286], [-6.054, -3.73, 11.297], [-3.244, 1.884, 11.649], [-2.442, -0.635, 12.102], [-1.253, 3.534, 12.235], [-5.821, 2.735, 12.11], [-1.512, 6.29, 12.3], [-3.821, -0.464, 13.989], [-0.648, 2.244, 14.036], [-2.255, 4.179, 14.118], [-1.405, -0.042, 14.063], [-5.404, 1.323, 13.919], [-3.773, 5.999, 13.867], [-6.254, -0.917, 13.893], [-4.578, 3.632, 13.893], [-7.01, 3.132, 14.047], [-3.048, 1.825, 15.165], [-4.618, -2.786, 14.929], [-1.443, 6.42, 15.399], [-0.352, 0.908, 15.963], [-3.678, 4.627, 15.919], [-5.194, -0.027, 15.894], [-5.689, 2.798, 16.323], [-0.876, 3.62, 16.349], [-2.578, -0.942, 16.345], [-5.719, -3.684, 17.914], [-2.548, 5.518, 17.852], [-4.127, 0.909, 17.843], [-1.742, 7.828, 17.879], [-3.335, 3.204, 17.865], [-4.927, -1.392, 17.861], [-1.734, 1.372, 17.863], [-4.944, 5.064, 17.887], [-6.525, 0.453, 17.854], [-5.795, 2.755, 19.296], [-0.939, 3.625, 19.298], [-2.505, -0.904, 19.307], [-3.059, 1.762, 19.839], [-4.641, -2.718, 19.857], [-1.496, 6.465, 19.803], [-0.429, 0.91, 20.688], [-3.626, 4.562, 20.293], [-5.191, -0.019, 20.339]]}, "structure_relaxed_in_r2scan": {"lattice_angstrom": [[-1.594, 8.284, 0.0], [-6.377, -5.523, 0.0], [-4.116, 1.168, 36.12]], "species": ["Ni", "Ni", "Ni", "Ni", "Ni", "Ni", "Ni", "Ni", "Ni", "Sc", "Sc", "Ni", "Ni", "Sc", "Sc", "Sc", "Ni", "N", "N", "N", "N", "N", "N", "Ga", "Ga", "Ga", "Ga", "Sc", "Ga", "Ga", "N", "N", "N", "N", "N", "N", "N", "Ga", "Ga", "Ga", "Ga", "Ga", "Ga", "Ga", "N", "N", "N", "N", "N", "N", "N", "Ga", "Ga", "Ga", "Ga", "Ga", "Ga", "Ga", "N", "N", "N", "N", "N", "N", "N", "Ga", "Ga", "Ga", "Ga", "Ga", "Ga", "Ga", "N", "N", "N", "N", "N", "N", "N", "Ga", "Ga", "Ga", "Ga", "Ga", "Ga", "Ga", "N", "N", "N", "N", "N", "N", "N", "Ga", "Ga", "Ga", "Ga", "Ga", "Ga", "Ga", "N", "N", "N", "N", "N", "N", "N", "Ga", "Ga", "Ga", "Ga", "Ga", "Ga", "Ga", "Ga", "Ga", "Ga", "Ga", "Ga", "N", "N", "N", "N", "N", "N", "N", "Ga", "Ga", "Sc", "Sc", "Sc", "N", "N", "N", "N", "N", "N", "Sc", "Sc", "Sc", "Sc", "Ni", "Ni", "Ni", "Sc", "Ni", "Ni", "Ni", "Ni", "Ni", "Ni", "Ni", "Ni", "Ni", "Sc", "Sc", "Sc", "Ni", "Ni", "Ni", "Sc", "Sc", "Sc", "Ni", "Ni", "Ni", "Ni", "Ni", "Ni", "Ni", "Ni", "Ni", "Sc", "Sc", "Sc", "Ni", "Ni", "Ni", "Sc", "Sc", "Sc"], "cartesian_positions_angstrom": [[-1.866, 2.869, -14.449], [-3.565, 4.9, -14.441], [-5.194, 0.083, -14.409], [-5.896, 4.421, -14.425], [-3.54, -1.624, -14.459], [-2.624, 0.598, -14.385], [-0.297, 1.053, -14.318], [-6.702, 1.921, -14.268], [-1.168, 5.194, -14.212], [-5.885, -2.128, -12.807], [-2.544, 7.008, -12.667], [-3.265, -2.715, -12.414], [-1.532, 1.672, -12.377], [-4.12, 0.889, -12.32], [-2.836, 3.887, -12.293], [-6.404, 3.31, -12.243], [-6.512, 0.149, -11.924], [-3.302, 5.677, -10.945], [-4.855, -2.878, -10.961], [-4.627, 2.751, -10.954], [-0.046, 0.021, -10.766], [-1.658, 2.78, -10.683], [-3.174, 0.044, -10.63], [-4.888, -0.911, -10.284], [-1.424, 4.743, -10.171], [-6.433, 1.636, -10.119], [-6.443, -3.671, -10.086], [-4.788, 4.607, -10.006], [-1.63, -0.876, -10.004], [-3.183, 1.862, -9.94], [-4.812, -0.935, -8.203], [-1.601, 4.625, -8.165], [-6.382, -3.675, -8.12], [-6.369, 1.845, -8.142], [-1.598, -0.92, -8.073], [-3.209, 1.858, -8.026], [-4.786, 4.611, -7.938], [-3.228, -0.019, -7.493], [-7.965, 2.769, -7.484], [-1.591, 2.789, -7.482], [-6.374, -0.004, -7.496], [-4.806, -2.735, -7.454], [-3.17, 5.527, -7.432], [-4.808, 2.762, -7.41], [-4.799, -2.746, -5.496], [-6.379, 0.003, -5.529], [-3.199, -0.006, -5.523], [-4.796, 2.754, -5.469], [-0.0, 0.006, -5.52], [-1.596, 2.769, -5.518], [-3.175, 5.528, -5.483], [-6.383, -3.677, -4.875], [-1.588, 4.603, -4.869], [-4.79, -0.912, -4.869], [-6.39, 1.837, -4.868], [-1.597, -0.912, -4.878], [-3.189, 1.837, -4.879], [-4.788, 4.61, -4.881], [-6.377, -3.682, -2.917], [-1.594, 4.602, -2.917], [-4.783, -0.92, -2.917], [-6.377, 1.841, -2.917], [-1.594, -0.92, -2.917], [-3.188, 1.841, -2.917], [-4.783, 4.602, -2.917], [-4.783, -2.761, -2.277], [-6.377, 0.0, -2.277], [-3.188, 0.0, -2.277], [-4.783, 2.761, -2.277], [0.0, 0.0, -2.277], [-1.594, 2.761, -2.277], [-3.188, 5.522, -2.277], [-4.783, -2.761, -0.32], [-6.377, 0.0, -0.32], [-3.188, 0.0, -0.32], [-4.783, 2.761, -0.32], [0.0, 0.0, -0.32], [-1.594, 2.761, -0.32], [-3.188, 5.522, -0.32], [-6.377, -3.682, 0.32], [-1.594, 4.602, 0.32], [-4.783, -0.92, 0.32], [-6.377, 1.841, 0.32], [-1.594, -0.92, 0.32], [-3.188, 1.841, 0.32], [-4.783, 4.602, 0.32], [-6.377, -3.682, 2.277], [-1.594, 4.602, 2.277], [-4.783, -0.92, 2.277], [-6.377, 1.841, 2.277], [-1.594, -0.92, 2.277], [-3.188, 1.841, 2.277], [-4.783, 4.602, 2.277], [-4.783, -2.761, 2.917], [-6.377, 0.0, 2.917], [-3.188, 0.0, 2.917], [-4.783, 2.761, 2.917], [0.0, 0.0, 2.917], [-1.594, 2.761, 2.917], [-3.188, 5.522, 2.917], [-4.789, -2.764, 4.866], [-6.343, 0.01, 4.92], [-3.189, -0.026, 4.874], [-4.777, 2.804, 4.886], [0.022, -0.047, 4.861], [-1.609, 2.78, 4.826], [-3.192, 5.551, 4.903], [-6.369, -3.702, 5.503], [-1.594, 4.624, 5.484], [-4.76, -0.961, 5.579], [-6.318, 1.857, 5.557], [-1.592, -0.893, 5.562], [-3.202, 1.822, 5.434], [-4.799, 4.655, 5.566], [-6.188, -5.109, 7.702], [-4.334, 3.027, 8.121], [-3.12, 5.648, 8.169], [-1.294, 2.544, 7.565], [-6.337, -0.034, 8.088], [-3.073, 1.82, 7.354], [-4.765, 4.784, 7.527], [-6.199, 1.981, 7.635], [-1.556, 4.537, 7.468], [-1.491, -0.749, 7.588], [-4.737, -0.973, 7.545], [-6.55, -3.639, 9.018], [-3.273, 0.106, 8.281], [-4.704, -2.684, 8.644], [-1.192, -0.442, 9.985], [-5.72, 1.819, 9.997], [-1.609, 3.975, 9.97], [-3.233, 0.21, 10.295], [-4.41, -2.687, 10.513], [-3.889, 3.056, 9.994], [-6.337, -0.162, 9.993], [-2.803, 5.762, 10.066], [-7.384, 2.487, 10.968], [-4.908, -0.857, 11.335], [-4.282, 4.804, 11.273], [-5.951, -3.778, 11.402], [-3.203, 1.856, 11.726], [-2.474, -0.662, 12.047], [-1.219, 3.514, 12.22], [-5.93, 2.62, 12.238], [-1.455, 6.218, 12.041], [-3.856, -0.456, 13.962], [-0.709, 2.253, 14.044], [-2.34, 4.173, 14.008], [-1.463, -0.017, 14.002], [-5.435, 1.315, 13.986], [-3.818, 6.023, 13.83], [-6.298, -0.922, 13.892], [-4.657, 3.633, 13.899], [-7.08, 3.194, 14.132], [-3.106, 1.839, 15.24], [-4.659, -2.76, 14.992], [-1.5, 6.413, 15.317], [-0.497, 0.901, 15.962], [-3.701, 4.625, 15.873], [-5.248, -0.059, 15.883], [-5.762, 2.804, 16.368], [-0.933, 3.637, 16.356], [-2.611, -0.951, 16.37], [-5.758, -3.714, 17.896], [-2.567, 5.496, 17.828], [-4.17, 0.892, 17.834], [-1.779, 7.811, 17.859], [-3.369, 3.188, 17.837], [-4.956, -1.416, 17.847], [-1.771, 1.353, 17.9], [-4.966, 5.047, 17.855], [-6.556, 0.436, 17.848], [-5.817, 2.726, 19.295], [-0.958, 3.612, 19.272], [-2.536, -0.919, 19.329], [-3.122, 1.759, 19.842], [-4.661, -2.746, 19.833], [-1.532, 6.453, 19.794], [-0.449, 0.904, 20.629], [-3.658, 4.552, 20.248], [-5.227, -0.037, 20.332]]}}], "notes_on_the_results": {"notes": ["in cell 1 one or more of the contact's atoms have at least four N neighbours, as in their nitride, which the mixed layer's thickness can miss; the barrier is that of this reacted interface", "in cell 1 the two interfaces together hold much more N than the semiconductor's formula gives, as the search could add and remove atoms; a real contact with less N to draw on could have another barrier", "at electron barriers under 0.29 eV the Fermi level is inside r²SCAN's own conduction band, whose electrons may hold the barrier up", "the search could add or remove atoms at the chemical potentials given, as if from a reservoir, and the interface energy includes what that gained; had the two crystals been their only source, with pure elements left over, the same cells would give 1.39 J/m², or less if those elements reacted in turn"]}, "run_times": ["structure search with the learned potential PET-MAD (181 atoms): 955 s on 16 vCPUs (AMD EPYC).", "r²SCAN relaxation in our DFT code (181 atoms): 332 s on 16 vCPUs (AMD EPYC).", "r²SCAN single point in our DFT code (181 atoms): 2,414 s on 16 vCPUs (AMD EPYC)."]}